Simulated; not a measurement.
{"film": "amorphous In₂O₃ (in cells of 150 atoms)", "defect": "an oxygen vacancy", "series": "Oxygen vacancies in amorphous In₂O₃ (in cells of 150 atoms), from site to site", "method": "Plane-wave PAW DFT in our DFT code, at the one k-point (¼, ¼, ¼) and at the film's own fixed lattice. r²SCAN found the structures, with the middle of a smooth cutoff at 330 eV in the searches and then at 540 eV. HSE06, DD-PBE0 and HISS are single points at those structures, at 510 eV. DD-PBE0 has 1/ε∞ = 0.238 of exact exchange, by the film's calculated ε∞, and HISS is a double range-separated hybrid. An even number of electrons was relaxed without spin, and then tested for a lower magnetic state in r²SCAN, but in the hybrids only at saddles with a narrow gap. \"HSE06, relaxed\" is no single point, but has each structure converged again in HSE06. At each charge DFT relaxed starting structures about the site, and for a full shell that stayed there a learned potential proposed more. The lowest form at the site was taken, which needn't be the lowest in the cell. Where hops were searched, it then settled, step by step, into any lower minimum that it reaches with its electrons kept, either over less than 0.2 eV or, if that minimum is no hop away, by a way no higher than its lowest hop. Values are for the settled form unless they say otherwise. A vacancy lies at that O site of the perfect film which is left over when all O are matched to those by the least movement, so it can move while trapped electrons stay on some of the same metals. An ionised one often settles at another site, and its main level then includes that move. Annealing, which wasn't done, would let an ionised one find lower sites and the glass close up further about it, and so raise its levels. Where no other start held two electrons, some moved metals or an O by 1 to 3 Å to make room for them, and how fast such a form arises is unknown. A formation energy has the Fermi level at the conduction edge, counts O from ½O₂ and H from ½H₂ at rest, and has Kumagai and Oba's correction for a charge's images. A level (q/q′) is the Fermi level at which those charges tie. Levels are counted from the same method's conduction edge in the perfect cell, with its atoms at rest, so a negative one is in the gap and a positive one in the band. That edge is at Γ, from a 2×2×2 mesh. Electrons that spread over more than a quarter of the atoms are the band's, and give no value. Atoms' shares and charges, lengths and harmonic wavenumbers are r²SCAN's. A free energy adds the ideal gas and three modes for each atom that comes or goes, and no other change in the film's vibrations or edges. To see whether the glass itself had relaxed, each full shell's form was undone, with any missing O put back in the best of up to 25 holes. A form one hop away wasn't, and may include such a gain. It's the end of one of the lowest few hops, and others may end lower. A metal counts as bonded to O and to H within 2.65 and 2.45 Å for In. A bond to O is broken or made if it passes that by 0.15 Å on both sides. Coordinates are in Å from the O, the vacant site, the H or the middle of two H.", "film's_making": "The film is modelled by 6 cubic and periodic cells of 150 atoms, with no surface and no hydrogen of their own. They're fully oxidised (In at +3), so no cation dopes them, and they have no carriers. A learned potential cooled each from a melt, at 30 K/ps from 1,900 to 700 K, at no pressure. 6 more of this film's cells were dropped for beginning to crystallise. r²SCAN relaxed the cells to zero pressure, though a cube keeps a shear stress, mostly of 1 to 2 GPa, and aged them: it put a vacancy (neutral, and +2) or a proton at each O, or a hydride beside each metal atom, relaxed, undid that and relaxed again, and kept forms that were over 0.04 eV lower with no O–O or metal–metal bond. A wider search can still find lower ones. A sputtered or ALD film isn't made so, and its structure may differ.", "known_errors": "A random sample of defects was repeated, across some tens of amorphous oxides of In or Sn with various other cations. At the same structures, 34 r²SCAN levels differed in VASP by 0.03 eV, and 70 formation energies by 0.05 (root mean squares; 2 and 4% of the gap). From each method's conduction edge, 136 levels lay on average 0.53 eV higher in r²SCAN than in the RPA with G₀W₀'s edge, and 0.38 higher in HSE06 (20 and 14% of G₀W₀'s gap). DD-PBE0's and HISS's differed from the RPA's by 2 and 4% of it (root mean squares), though their gaps are 19 and 23% wider. None of those was a one-electron level, or that of a hydroxyl's own search. The following tests are of the same methods in amorphous In–Ga–Zn oxides, and not in this film. At 34 sites r²SCAN's search was repeated with twice the effort and another seed. Of their 60 forms, 49 kept their energy within 0.05 eV. Seven came out lower, by up to 0.4 eV (about 30% of r²SCAN's gap), and four higher, by up to 0.75. Forms in five compositions were relaxed again in cells eight times as large, in r²SCAN at the lower cutoff and with no new search. Some bare vacancies then gave their electrons to the band, and fell by 0.4 to 1.5 eV (30% of r²SCAN's gap or more), so the small cell can hold forms that a film wouldn't. They were all three neutral ones whose filled level lay within 0.3 eV of the conduction edge, three of 13 from there to 0.7, and seven of nine at +1 within 0.6, but none of 13 deeper forms. With electrons kept at the defect, 39 levels moved by 0.05 eV (root mean square; 4% of that gap), and 81 formation energies by 0.06, but 20 others, in which more than five atoms move over 0.5 Å, by 0.18 (15%). Where the ionised vacancy barely stays at its site, how far it settles depends on the search. ", "lab_check": "Nothing that this method gives for defects in this film has been checked against measurements. Against six measured amorphous oxides with Sn or Mg, HSE06's gaps were on average 31% too narrow, and HISS's and DD-PBE0's 12 and 15% off (root mean squares). What follows is of the same method in oxides of In, Ga and Zn alone. We found no measured thermodynamic level or formation energy of this defect in an amorphous film, so those and their trends with composition are unchecked. In crystalline ZnO, each method makes the vacancy deep, with no stable +1 charge, as is observed. Its filled level's depth there was 32% (1.0 eV) less than its absorption peak's energy in HSE06, which misses our bar of 0.8 eV, and 9 to 11% less in DD-PBE0 and HISS. With no bar set, 53 neutral vacancies' filled levels in amorphous InGaZnO₄ were compared with the mean optical depths of states in two sorts of transistor, which were put down to vacancies only by comparison with DFT. On average HSE06's were 17 and 31% too shallow, DD-PBE0's 36 and 13% too deep, and HISS's within 15%. HSE06's gap of amorphous InGaZnO₄ is 21% under measured ones, and DD-PBE0's and HISS's are 8 to 9% over.", "cell": {"atoms": "In60 O90", "side_Å": 12.49, "film's_density_g/cm³": 7.01}, "site": "cell 5, site 123 (In4), an O that was chosen at random, apart from its cell's others", "that_O_in_the_perfect_film": {"its_metals_(and_how_many_O_each_has)": "In at 2.07 Å (5 O), In at 2.16 Å (6 O), In at 2.19 Å (6 O), In at 2.26 Å (6 O)", "Bader_charge_e": -1.29, "electron's_potential_energy_over_the_mean_at_O_eV": -0.08, "atoms_within_3.5_Å_xyz": "O 0.00 0.00 0.00; In 1.28 -1.61 0.29; In -2.07 -0.60 -0.09; In 0.41 1.84 -1.11; In -0.16 1.07 1.98; O -1.94 1.62 -0.67; O -1.92 -0.20 2.05; O 0.35 -1.94 2.08; O 0.59 2.71 0.78; O 1.55 -1.65 -1.97; O 1.90 0.69 2.29; O 0.33 0.90 -2.94; O -2.08 -0.65 -2.32; O 2.72 1.36 -1.03; In -0.12 -1.18 -3.13; O -1.87 -2.78 0.32; O 3.30 -1.11 0.31"}, "cell's_gap_eV": {"r²SCAN": 0.99, "HSE06": 1.89, "DD-PBE0": 2.47, "HISS": 2.83, "HSE06, relaxed": 1.95}, "calculated_static_permittivity_in_the_correction": 16.6, "charges": [{"charge": "+2", "starting_structures": "29, of which 2 went to another place or bonding", "has_settled_at_another_O_site": {"its_metals_(and_how_many_O_each_has)": "In at 2.09 Å (5 O), In at 2.16 Å (6 O), In at 2.27 Å (5 O), In at 2.37 Å (7 O)", "Bader_charge_e": -1.28, "electron's_potential_energy_over_the_mean_at_O_eV": 0.08}, "from_the_chosen_site_Å": 3.0, "film's_change": {"furthest_move": "O by 2.14 Å", "move_over_0.5_Å": "6 O and 3 In", "bonds_broken": "9 In–O", "bonds_made": "13 In–O"}, "atoms_within_3.5_Å_xyz": "O 0.01 -0.92 -1.78; In -1.70 0.29 -1.24; O -1.33 1.09 1.29; In 0.93 -2.22 -0.08; O -0.19 -1.80 1.63; In 2.10 1.21 0.22; O 2.53 -0.76 -0.39; In -0.11 0.22 2.69; O -1.01 2.29 -1.12; O 1.83 0.47 2.16; O -2.80 -1.50 -0.69; O 1.23 3.10 0.82; In -1.11 3.22 0.74", "formation_energy_eV": {"r²SCAN": 1.55, "HSE06": 1.72, "DD-PBE0": 2.22, "HISS": 3.04, "HSE06, relaxed": 1.79}, "of_which_the_images'_correction_in_r²SCAN_eV": 0.31, "a_lower_form_one_hop_away": {"hop": "the vacancy moves", "barrier_in_r²SCAN_eV": 0.43, "formation_energy_eV": {"r²SCAN": 0.82, "HSE06": 0.71, "DD-PBE0": 1.24, "HISS": 1.66, "HSE06, relaxed": 0.79}}, "formation_energy_at_the_chosen_site,_before_it_settles_eV": {"r²SCAN": 1.98, "HSE06": 2.04, "DD-PBE0": 2.55, "HISS": 3.31, "HSE06, relaxed": 2.08}}, {"charge": "+1", "starting_structures": "3, of which 3 gave electrons to the conduction band", "no_form": "r²SCAN found none here, and the hybrids weren't tried."}, {"charge": "0", "starting_structures": "35, of which 33 gave electrons to the conduction band", "no_form": "Its form gave its electrons to the conduction band at the full cutoff."}], "level_(+2/0)_from_the_conduction_edge_eV": "None is given: in r²SCAN the lowest form that held further electrons lost them when relaxed further, so there it's probably a shallow donor.", "note_on_the_runs": "A run of rough relaxations has up to four, with the time of all and the steps of the longest.", "run_times": ["rough r²SCAN relaxations of a search, in our DFT code, 37 runs (149 to 150 atoms): 38 to 1,285 s each on 4 vCPUs (AMD EPYC, Intel Xeon).", "relaxations with a learned potential, and not DFT, 2 runs (149 atoms): 5 s each on one shared H100.", "r²SCAN relaxation and single point, in our DFT code, 4 runs (149 to 150 atoms): 117 to 490 s each on 8 vCPUs (AMD EPYC, Intel Xeon).", "single points in HSE06, DD-PBE0, HISS, with the search for lower states, in our DFT code, 4 runs (149 to 150 atoms): 38 to 48 s each on one H100.", "HSE06 relaxation and single point, in our DFT code, 4 runs (149 to 150 atoms): 21 to 22 s each on one H100.", "the molecule O₂ in each method, in our DFT code (2 atoms): 202 s on 8 vCPUs (AMD EPYC).", "r²SCAN force constants by finite differences, in our DFT code (150 atoms): 249 s on 8 vCPUs (Intel Xeon).", "single points in r²SCAN, HSE06, DD-PBE0, HISS, with the search for lower states, in our DFT code (150 atoms): 1,859 s on 32 vCPUs (AMD EPYC).", "single points in HSE06, with the search for lower states, in our DFT code (150 atoms): 947 s on 32 vCPUs (AMD EPYC)."]}